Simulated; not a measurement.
{"formula": "BaCeCuSeS2", "space_group": "Cmcm", "property": "orbital make-up of the electronic states", "method": {"name": "r²SCAN+rVV10, with Löwdin's projections of the states", "program": "our DFT code", "known_error": "In our tests on 61 crystals, our DFT code and VASP agreed within 0.05 eV on a centre and 1 point on a share nine times in ten, but another choice of orbitals often changes a share by 10 to 60% of itself, and typically moves a centre by 0.1 eV, or by 0.3 for an early metal's d and 0.7 for a metal's p."}, "notes": ["Our DFT code projects the states on free atoms' orbitals, made orthogonal by Löwdin's method, and our own script averages over energy, so counts and shares are approximate.", "A shell's centre is the mean energy of the middle 80% of its filled states, over all its element's atoms, and its marks are the means around their 10% and 90% points. Its count includes its share of the bonds, so a formally empty shell has one too.", "Energies are from the valence-band top, and states are counted down to −12 eV, or −17 for Ba 5p, Ce 5d, Se 4p and S 3p. A shell may have gaps between its marks, so its centre is a mean and needn't be a level. Weight in a distant band can pull a mark far out, and the centre too.", "The shares of the highest filled and the lowest empty state are means over any states that are degenerate with them. Those within 0.3 eV can differ, since a flatter band nearby can outweigh that state.", "The rest of the states lies in shells that aren't named, such as most elements' outer s, or in no orbital, as between the atoms. Most metals' empty p shells aren't projected on, so their neighbours' counts and shares take in part of that weight.", "The empty d shell of Ba is projected on for the shares, and not for the counts.", "The d shells of Ba and Ce are wide enough to take in part of the neighbours' states, so their weight in the filled states can be too high.", "These states are calculated without spin–orbit coupling, which would split Ba 5p, Ce 4f and Se 4p.", "The remaining notes are on the crystal's structure and ground state.", "r²SCAN leaves the 4f electron of trivalent Ce at the Fermi level, which can make an insulator a metal. A partly filled 4f shell has several states in r²SCAN, and a calculation can end in one that is up to 0.1 eV per atom above the lowest.", "Beside the open 4f shell of trivalent Ce, Eu or Yb, the gap in r²SCAN+rVV10 usually opens at the 4f levels, and was 4 to 8 times too narrow in our tests on five oxides.", "r²SCAN+rVV10 can choose the wrong magnetic order, or give one to a crystal that really has none."], "caution": "The crystal's structure or ground state is in some doubt; see the notes after the results.", "structure": {"cell": {"a": 4.149, "b": 13.63, "c": 10.921}, "sites": [["Ba", "4c", 0, 0.2446, 0.25], ["Ce", "4a", 0, 0, 0], ["Cu", "4c", 0, 0.5323, 0.25], ["Se", "4c", 0, 0.9259, 0.25], ["S", "8f", 0, 0.3691, 0.5765]], "relaxed_in": "r²SCAN+rVV10", "starting_structure": "a calculated one from the Open Quantum Materials Database"}, "values": {"filled_shells": {"Ba 5p": {"electrons_per_atom": 6.0, "centre_eV": -13.89, "lower_mark_eV": -14.6, "upper_mark_eV": -12.8}, "Ce 5d": {"electrons_per_atom": 1.9, "centre_eV": null, "lower_mark_eV": null, "upper_mark_eV": -2.0}, "Ce 4f": {"electrons_per_atom": 1.3, "centre_eV": -0.26, "lower_mark_eV": -2.5, "upper_mark_eV": 0.0}, "Cu 3d": {"electrons_per_atom": 9.7, "centre_eV": -2.77, "lower_mark_eV": -4.2, "upper_mark_eV": -1.6}, "Se 4p": {"electrons_per_atom": 4.9, "centre_eV": -3.76, "lower_mark_eV": -5.2, "upper_mark_eV": -1.7}, "S 3p": {"electrons_per_atom": 4.9, "centre_eV": -3.52, "lower_mark_eV": -4.8, "upper_mark_eV": -1.9}}, "shares_within_0.3_eV_of_the_valence_band_top_percent": {"Ce 4f": 98, "Cu 3d": 1}, "shares_within_0.3_eV_of_the_conduction_band_bottom_percent": {"Ce 5d": 44, "Ba 5d": 36, "Ce 4f": 7, "Cu 3d": 4, "S 3p": 3, "Se 4p": 1, "the rest": 5}, "shares_of_the_highest_filled_state_percent": {"Ce 4f": 99}, "shares_of_the_lowest_empty_state_percent": {"Ce 5d": 46, "Ba 5d": 39, "Cu 3d": 6, "S 3p": 2, "Se 4p": 2, "the rest": 5}}, "ground_state": {"method": "r²SCAN+rVV10", "program": "our DFT code", "energy_above_hull_meV_per_atom": 16, "magnetic_order": "antiferromagnetic", "kind_of_order_is_decided_in_this_method": false}, "notes_on_the_results": {"notes": ["Part of Ce 5d lies far down, among the s bands, which pull its lower mark down to −13.0 eV, and can pull its centre too, which comes out at −4.70 eV, so neither is given as a value.", "The highest energy at which Ba 5p holds most of the states is −13.61 eV, with no empty range between that and the next filled states.", "The remaining notes are on the crystal's structure and ground state.", "The magnetic order is undecided, since the states that were compared may fill their orbitals differently."]}, "run_times": {"this_property": ["Our DFT code, r²SCAN+rVV10 single point with density of states, 2 runs (24 atoms, 60 k-points, 280-point k-mesh for the density of states, spin-polarised): 7.7 to 8.3 min each on 16 vCPUs (Intel Xeon).", "Of these, the runs added for the analysis of the shells (methods run: r²SCAN+rVV10) used 2.2 vCPU-hours.", "Of these, the runs added for the analysis of the band edges (methods run: r²SCAN+rVV10) used 2.0 vCPU-hours.", "A calculation may also rest on runs that weren't added for it."]}}